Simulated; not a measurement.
{"material": "5 layers of WS₂, stacked as AbA BaB AcA CbC BcB", "series": ["5 layers of WS₂: the stacking changes"], "method": "Plane-wave PAW DFT in VASP, with static nuclei and a dipole correction, for a free-standing stack. It's relaxed in r²SCAN+rVV10 at 380 eV and 12×12 k-points, and again in each of rev-vdW-DF2, optB86b-vdW and LDA, on that method's own lattice. The lattice is the lone layer's. HSE06-D3(BJ) gives single points on the r²SCAN+rVV10 structures, at 350 eV and 6×6 k-points. Levels are generalised Kohn–Sham ones, on the mesh and the lines of symmetry, or for HSE06 on its mesh and at the main method's edges and valleys. Spin–orbit coupling is left out unless it's named, and starts with spin were tried in r²SCAN+rVV10. Each layer's type of structure is assumed, and it may never have been made in that form. The stacking is chosen, and keeps its threefold symmetry. It needn't be the lowest. The FFT grids are set by hand, so that compared runs share them, and VASP warns wherever one is under its accurate size.", "definitions": "A stacking's letters are its planes' sites from the bottom, with capitals for the anions and a space between layers. Two layers are parallel if the sites run the same way from the first plane of each to its second. The binding energy is against the layers alone on the same lattice, per area of one interface, and a spacing is between the facing planes of atoms. The potential's step is the electrostatic potential in the vacuum above less that below, and so is positive where the dipole points up. An electron's vacuum level is that much higher below than above. The polarisation is the dipole per area, which is ε₀ times the step. The moved electrons are those that cross the middle of a gap as the layers are put together.", "known_errors": ["Against measurements, r²SCAN+rVV10's mean absolute error, as a share of their mean, is 16% for the steps of BN's and four dichalcogenides' parallel stacks of 2 to 6 layers (chiefly Wang et al., arXiv:2108.07659, and Cao et al., arXiv:2407.20303; 14 values, mostly too low; 18% in changes between like cases, with 13 of 16 the right way; mark met); 0.3% for hexagonal layers' lattice constants, against their bulk crystals' (11 values, mostly too high; 2.2% in changes between like cases, with 53 of 53 the right way; mark met); 1.6% for the distances between layers' middles, against their bulk crystals' (13 values, mostly too high; 3.4% in changes between like cases, with 67 of 67 the right way; mark met). The marks are our own, and were set beforehand.", "r²SCAN+rVV10's steps are 10% off measured ones in bilayers and 20% in thicker stacks, for BN and dichalcogenides. It puts MoS₂'s above those of WS₂, MoSe₂ and WSe₂, where the one study of all four puts it lowest.", "The LDA has no long-range dispersion. Its binding energies in an early sample of bilayers differ from r²SCAN+rVV10's by 34% (144 cases, mostly below, and 50% at worst).", "Band edges and gaps weren't checked against measurements. These methods' gaps, HSE06's included, are usually under a free layer's quasiparticle gap."], "layers": [{"layer": "WS₂", "structure": "trigonal prismatic (H)", "r²SCAN+rVV10": {"own_lattice_constant_A": 3.173, "strain_percent": 0.0, "size_of_its_own_step_V": 0.0}}], "each_layer_against_the_one_below": ["antiparallel", "parallel", "parallel", "antiparallel"], "lattice_constant_A": {"r²SCAN+rVV10": 3.173, "rev-vdW-DF2": 3.17, "optB86b-vdW": 3.168, "LDA": 3.131}, "binding_energy_meV_per_A2": {"r²SCAN+rVV10": 22.53, "LDA": 12.39}, "spacings_from_the_bottom_A": {"r²SCAN+rVV10": [3.134, 3.117, 3.116, 3.134], "rev-vdW-DF2": [3.056, 3.05, 3.05, 3.056], "optB86b-vdW": [3.076, 3.066, 3.065, 3.075], "LDA": [2.948, 2.941, 2.94, 2.947]}, "potential's_step_mV": {"r²SCAN+rVV10": -110.9, "rev-vdW-DF2": -122.4, "optB86b-vdW": -115.3, "LDA": -157.9, "HSE06-D3(BJ)": -99.8}, "methods_agree_on_its_sign": "yes", "polarisation_pC_per_m": {"r²SCAN+rVV10": -0.982, "rev-vdW-DF2": -1.084, "optB86b-vdW": -1.021, "LDA": -1.398, "HSE06-D3(BJ)": -0.884}, "rise_of_the_mean_potential_at_the_atoms_from_each_layer_to_the_next_mV": {"r²SCAN+rVV10": [7.2, -54.6, -55.9, -7.5], "rev-vdW-DF2": [8.4, -60.6, -61.3, -8.9], "rev-vdW-DF2 with spin–orbit coupling": [8.3, -59.9, -61.0, -9.1], "optB86b-vdW": [7.4, -56.9, -57.8, -8.0], "LDA": [12.3, -78.0, -79.1, -13.1], "HSE06": [6.4, -49.0, -50.2, -6.8]}, "electrons_moved_up_across_each_gap_1e12_per_cm2": {"r²SCAN+rVV10": [-0.1, 1.69, 1.71, 0.05]}, "gap_eV": {"r²SCAN+rVV10": 1.219, "rev-vdW-DF2": 1.039, "rev-vdW-DF2 with spin–orbit coupling": 0.939, "optB86b-vdW": 1.075, "LDA": 0.901, "HSE06": 1.662}, "valence_and_conduction_edges_against_the_vacuum_above_eV": {"r²SCAN+rVV10": [-5.366, -4.147], "rev-vdW-DF2": [-5.407, -4.368], "rev-vdW-DF2 with spin–orbit coupling": [-5.401, -4.462], "optB86b-vdW": [-5.375, -4.3], "LDA": [-5.338, -4.437], "HSE06": [-5.566, -3.903]}, "their_places": {"r²SCAN+rVV10": ["Γ, with 2%, 12%, 35%, 40% and 11% on the layers from the bottom", "0.53 of the way from Γ to K, with 23%, 43%, 23%, 9% and 2% on the layers from the bottom"], "rev-vdW-DF2 with spin–orbit coupling": ["Γ, with 1%, 11%, 34%, 42% and 12% on the layers from the bottom", "0.53 of the way from Γ to K, with 10%, 47%, 30%, 11% and 2% on the layers from the bottom"], "HSE06": ["Γ, with 2%, 14%, 36%, 38% and 10% on the layers from the bottom", "K, with 0%, 100%, 0%, 0% and 0% on the layers from the bottom"]}, "r²SCAN+rVV10_structure": {"cell_A": [[2.7482, -1.5867, 0.0], [2.7482, 1.5867, 0.0], [0.0, 0.0, 43.0]], "fractional_positions": {"S": "0.0000 0.0000 0.1727; 0.0000 0.0000 0.2454; 0.3333 0.3333 0.3183; 0.3333 0.3333 0.3911; 0.0000 0.0000 0.4636; 0.0000 0.0000 0.5364; 0.6667 0.6667 0.6089; 0.6667 0.6667 0.6817; 0.3333 0.3333 0.7546; 0.3333 0.3333 0.8273", "W": "0.3333 0.3333 0.2090; 0.0000 0.0000 0.3547; 0.6667 0.6667 0.5000; 0.3333 0.3333 0.6453; 0.6667 0.6667 0.7910"}}, "run_times": ["r²SCAN+rVV10 relaxation in VASP, 3 runs (3 atoms): 62 to 98 s each on 8 vCPUs (AMD EPYC).", "r²SCAN+rVV10 relaxation in VASP (15 atoms): 677 s on 16 vCPUs (AMD EPYC).", "r²SCAN+rVV10 single point and bands in VASP (15 atoms): 427 s on 32 vCPUs (AMD EPYC).", "rev-vdW-DF2 relaxation in VASP, 3 runs (3 to 15 atoms): 80 to 441 s each on 8 vCPUs (AMD EPYC).", "rev-vdW-DF2 single point and bands in VASP (15 atoms): 260 s on 16 vCPUs (Intel Xeon).", "rev-vdW-DF2 single point and bands with spin–orbit coupling in VASP (15 atoms): 1,136 s on 32 vCPUs (AMD EPYC).", "optB86b-vdW relaxation in VASP, 3 runs (3 to 15 atoms): 68 to 675 s each on 8 vCPUs (AMD EPYC).", "optB86b-vdW single point and bands in VASP (15 atoms): 575 s on 16 vCPUs (AMD EPYC).", "LDA relaxation in VASP, 3 runs (3 to 15 atoms): 35 to 511 s each on 8 vCPUs (AMD EPYC).", "LDA single point and bands in VASP (15 atoms): 266 s on 16 vCPUs (AMD EPYC).", "r²SCAN+rVV10 single points with spin in VASP (15 atoms): 1,421 s on 16 vCPUs (AMD EPYC).", "r²SCAN+rVV10 single points of the layers, together and alone, in VASP (15 atoms): 464 s on 16 vCPUs (AMD EPYC).", "HSE06-D3(BJ) single point in VASP (15 atoms): 1,199 s on 32 vCPUs (AMD EPYC)."]}